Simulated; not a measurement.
{"formula": "HfMoMn4", "space_group": "F-43m", "property": "magnetic ground state among collinear orders", "method": {"name": "r²SCAN", "program": "dft", "known_error": "On metals of V to Ni other than oxides and halides in our tests, it told rightly whether a magnet has a net moment or is an antiferromagnet in 82 of 96, made strong magnets' net moments 14% too large on average, and gave moments to 13 of 22 that have no magnetic order. Its competing phases and elements may have used any of our builds. Put on one zero, their energies agreed within 0.13 meV per atom in nine of ten, but about one magnetic run in fifty ended in another state."}, "notes": ["The moments are spins alone, and a site's is that within a sphere whose radius is about 0.4 of its atom's shortest bond.", "The values with spin–orbit coupling rest on a further run, with no atom moved and the spins started along c. All the others leave it out.", "Plain r²SCAN's moments in the antiferromagnetic metals that we tested were about right where the measured ones are large, but 1 to 2 μB too high where those are about 2 μB or less. Plain r²SCAN also gives moments, small or large, to many metals that have no magnetic order.", "r²SCAN's large moments on Mn made several metals' volumes over 5% too large in our tests."], "caution": "Some of these results are doubtful; see the notes after them.", "structure": {"cell": {"a": 7.093}, "sites": [["Hf", "4a", 0, 0, 0], ["Mo", "4c", 0.25, 0.25, 0.25], ["Mn", "16e", 0.6249, 0.6249, 0.6249]], "relaxed_in": "r²SCAN", "starting_structure": "a calculated one from the Alexandria database"}, "values": {"magnetic_order": "antiferromagnetic", "kind_of_order_is_decided_in_this_method": true, "net_moment_μB_per_formula_unit": 0.0, "site_moments_μB": {"Mn": [3.11, -3.11]}, "with_spin_orbit": {"sizes_of_spin_moments_μB": {"Mn": 3.1}}, "without_it_on_the_same_k_points": {"sizes_of_spin_moments_μB": {"Mn": 3.1}}, "list_of_orders": [{"order": "the ground state's order (spins opposed in 2/3 of the Mn–Mn pairs at 2.51 Å and 1/3 at 4.34 Å)", "energy_meV_per_magnetic_atom": -210}, {"order": "spins opposed in 2/3 of the Mn–Mn pairs at 2.51 Å and 2/3 at 4.34 Å", "energy_meV_per_magnetic_atom": -157}, {"order": "spins opposed in 1/3 of the Mn–Mn pairs at 2.51 Å and 2/3 at 4.34 Å", "energy_meV_per_magnetic_atom": -134}, {"order": "Mn opposed to Mo (spins opposed in none of the Mn–Mn pairs at 2.51 Å, all of the Mn–Mo pairs at 2.94 Å and none of the Mn–Mn pairs at 4.34 Å) (1.3 μB on Mo and 2.2 μB on Mn)", "energy_meV_per_magnetic_atom": 0}]}, "ground_state": {"method": "r²SCAN", "program": "dft", "energy_above_hull_meV_per_atom": 82}, "notes_on_the_results": {"notes": ["By their coarse meshes of k-points, the list's energies can be several meV off.", "Spins are opposed in 2/3 of the Mn–Mn pairs at 2.51 Å.", "This is the lowest state found from 23 collinear starts. The list's distances and energies, per Mn, are from rougher runs with fewer k-points, on one structure close to the final one. With the two compared states relaxed and with the full k-points, this state lies 159 meV per Mn below the state that parallel spins led to. Some spins of a parallel start turned over by themselves, so there is no relaxed parallel state to compare with. The list leaves out further states, from −117 up.", "In its magnetic order, a distortion strains the crystal by up to 1.0% and shifts atoms by up to 0.05 Å, which is averaged out in the structure that is given."]}}